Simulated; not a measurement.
{"formula": "BaZn3Sn4O12", "space_group": "Im-3", "property": "point defect", "of": {"defect": "La on Ba's site"}, "method": {"name": "HSE06 supercell at one k-point, with the atoms held where r²SCAN left them after a search in PBEsol, and corrected for its size", "program": "VASP 6.6.1, with our DFT code for the band gap and the permittivities, and pydefect 0.10.1 for the correction"}, "notes": ["Charges from +1 to −1 were calculated, in a supercell of 80 atoms whose images lie 11.0 Å apart. There, at one mean-value k-point, away from Γ, VASP relaxed ten defect structures with PBEsol, and then, with r²SCAN, the best at each charge that the defect held. A relaxation stops, often at its first step in the second functional, once it is predicted to gain under 4 meV more in the first or 8 meV in the second, and that gain is counted. One that runs out of steps may have up to 50 meV left. The size correction (after Kumagai and Oba) uses a static permittivity of 22.", "Only the nearest neighbours are listed, so longer bonds may be left out.", "The remaining notes are on the crystal's structure and ground state.", "The gap of an oxide of Zn, Cd, In or tetravalent Sn in r²SCAN is often half the real one."], "caution": "Some of these results are doubtful; see the notes after them.", "values": {"host_band_gap_eV": 2.95, "stable_charges": [1, 0], "transition_levels": [{"charges": "+1/0", "above_valence_band_eV": 2.95, "below_conduction_band_eV": 0.0, "kind": "shallow donor"}]}, "structure": {"cell": {"a": 7.794}, "sites": [["Ba", "2a", 0, 0, 0], ["Zn", "6b", 0, 0.5, 0.5], ["Sn", "8c", 0.25, 0.25, 0.25], ["O", "24g", 0, 0.1814, 0.3104]], "relaxed_in": "r²SCAN", "starting_structure": "a calculated one from the Alexandria database"}, "ground_state": {"method": "r²SCAN", "program": "our DFT code", "energy_above_hull_meV_per_atom": 79, "magnetic_order": "none"}, "notes_on_the_results": {"notes": ["VASP then ran HSE06 on two of the defect's structures and on the perfect cell, with the atoms held. Those are the states that were stable in r²SCAN or might become so, with any other spin that lay lowest in PBEsol but that neither of the two could hold, and the hybrid hasn't tested any other charge. The valence-band top is the perfect cell's highest level, moved by r²SCAN's step from its k-point to the true top, and the gap of 3.0 eV is HSE06's by our DFT code. These values leave out spin–orbit coupling, which hardly changes the ground state's gap.", "As the Fermi level rises through the gap, the defect's charge goes from +1 to 0. (+1/0) is shallow: no deeper state of its electron was found, and a hydrogen-like model with a calculated band mass of 0.24 free-electron masses binds it by under 0.01 eV. No negative state was found to be stable in the gap.", "Counting from the valence-band top, the study from r²SCAN's energies, in the same gap, has (+1/0) shallow, under 0.01 eV from the conduction-band bottom by a hydrogen-like model.", "At a charge of +1, it has 12 O at 2.69 Å and 8 Sn at 3.38 Å, where Ba had 12 O at 2.80 Å and 8 Sn at 3.37 Å.", "In HSE06 some of the charge is in a band at a charge of 0, so that state is left out.", "Where La has a partly filled d or f shell, its levels are less sure, since its structures and spins come from semilocal functionals, and a hybrid too can misplace such a shell. At a charge of −1 the extra electrons spread widely from each of the search's usual starting structures that settled in PBEsol, whose conduction band lies too low. So four distorted starting structures were relaxed again at a k-point where that band lies 0.82 eV higher. None gave a settled structure with those electrons localised in the gap. A DX centre isn't ruled out.", "These further numbers aren't settled. A state at a charge of 0 isn't counted, since some of the charge is in a band. If it is counted, then by HSE06's own states, at +1 and 0, (+1/0) lies 0.76 eV inside the conduction band. The energy of so spread an electron depends on the cell. At its one k-point, the perfect crystal's lowest empty level lies 0.94 eV above the conduction-band bottom, and the electron gains up to 0.14 eV by exchange with itself.", "A shallow level's depth isn't the hybrid's own, since the model takes its mass and permittivity from the study in r²SCAN. HSE06 often makes so wide a gap too narrow, by a few tenths of an eV or, in the widest, by over 2 eV, so levels may lie further from one edge or both than is given, and one just inside the true gap may be missed."], "on_the_method": {"known_error": "Twenty donors' levels were 0.13 eV from measured ones on average, but the eight deeper than 0.1 eV were 0.3 off and the worst 1.2."}}, "run_times": {"this_property": ["Our DFT code, r²SCAN single point (20 atoms, 32 k-points): 7 s on 4 vCPUs (Intel Xeon).", "Our DFT code, HSE06 single point with band energies (20 atoms, 32 k-points, bands at 1 k-point): 53 s on 16 vCPUs (Intel Xeon).", "Our DFT code, r²SCAN single point with band energies (20 atoms, 5×5×5 k-mesh, bands at 4 k-points): 11 s on 4 vCPUs (Intel Xeon).", "Our DFT code, r²SCAN DFPT Γ-point phonons, permittivity and Born charges with their ground state (20 atoms, 4×4×4 k-mesh, further k-points of its own for the field's response): 71 s on 16 vCPUs (Intel Xeon).", "Our DFT code, r²SCAN DFPT Γ-point phonons with their ground state (20 atoms, 256 k-points): 1.7 min on 16 vCPUs (Intel Xeon).", "pydefect, finite-size charge corrections, 10 runs: 1 to 3 s each on 4 vCPUs, summing to 27 s.", "Its runs, timed or not, include those on the perfect crystal, and the semilocal search for the defect's structures."]}}